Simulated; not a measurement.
{"material": "amorphous Zr₆₆Ti₃₄ oxide", "nominal_atomic_percent": {"O": 66.67, "Ti": 11.33, "Zr": 22.0}, "how_its_cells_were_made": "The learned potential PET-MAD-S 1.6 cooled 6 melts of about 100 atoms (starting temperature 3600 to 4100 K) at 79 to 89 K/ps, with its pressure corrected to DFT's, to 45% of their starting temperature, and then to 300 K in a few ps. VASP, in r²SCAN+rVV10 without spin, then relaxed each glass's atoms and volume at 0 K. Springs kept the hot anions from pairing. So fast a quench leaves more disorder than a real glass has, and the composition may really crystallise or unmix.", "cell": "Number 6 of 6. One cell's values scatter about the glass's.", "atoms_in_the_cell": {"O": 66, "Ti": 11, "Zr": 22}, "structure": {"method": "A learned potential's quench, last relaxed in r²SCAN+rVV10 by our DFT code.", "cubic_cell_side_angstrom": 10.59, "positions_angstrom": {"O": [[4.91, 2.08, 5.62], [6.82, 0.52, 5.71], [6.47, 8.35, 9.45], [0.94, 2.51, 7.55], [7.76, 6.16, 7.79], [8.24, 6.26, 5.11], [6.15, 7.89, 5.19], [8.74, 8.32, 6.62], [1.4, 2.15, 4.85], [3.07, 4.37, 5.69], [4.44, 10.23, 4.64], [3.9, 0.98, 9.78], [9.01, 2.97, 2.59], [3.06, 5.22, 0.4], [3.43, 7.26, 5.31], [4.62, 9.39, 7.57], [5.36, 5.76, 4.24], [5.5, 1.23, 7.91], [2.24, 5.86, 8.26], [9.62, 7.27, 3.2], [3.82, 4.23, 2.84], [4.8, 6.31, 7.63], [2.56, 9.23, 0.65], [7.18, 6.34, 2.31], [0.87, 7.01, 10.51], [10.44, 4.25, 4.6], [9.67, 9.3, 9.77], [7.54, 3.97, 0.74], [0.21, 9.03, 1.46], [5.48, 0.86, 2.42], [9.93, 5.41, 1.67], [6.34, 4.18, 5.96], [0.87, 0.55, 9.65], [9.73, 0.9, 4.78], [2.84, 0.85, 6.99], [9.08, 1.88, 10.58], [10.39, 10.5, 7.21], [3.73, 7.33, 9.77], [4.98, 3.18, 0.74], [2.11, 9.05, 6.11], [8.14, 8.66, 1.68], [1.87, 8.78, 8.65], [3.15, 8.52, 3.06], [8.27, 9.3, 4.3], [1.65, 6.51, 2.87], [5.99, 8.61, 2.93], [10.24, 7.21, 8.15], [0.51, 6.82, 5.23], [5.8, 5.74, 10.4], [3.71, 3.49, 8.95], [8.23, 6.87, 10.34], [2.83, 1.38, 1.91], [7.78, 10.16, 8.24], [10.45, 5.04, 7.15], [8.57, 1.8, 7.36], [5.14, 9.48, 0.61], [0.97, 3.69, 2.43], [4.64, 6.81, 1.93], [0.77, 9.58, 4.19], [6.28, 3.37, 3.1], [0.14, 1.12, 2.34], [1.35, 3.06, 10.46], [9.75, 4.68, 9.71], [6.52, 3.51, 8.66], [6.5, 1.2, 10.35], [7.97, 0.59, 2.64]], "Ti": [[1.83, 8.06, 4.53], [9.67, 6.55, 6.36], [1.06, 9.34, 10.11], [4.71, 7.48, 3.94], [5.16, 2.46, 9.65], [0.52, 5.83, 8.89], [4.47, 0.37, 6.33], [0.15, 5.57, 3.32], [10.41, 2.33, 3.62], [4.0, 5.61, 9.38], [7.79, 7.46, 3.68]], "Zr": [[5.63, 10.19, 9.31], [2.72, 7.2, 1.16], [9.68, 7.38, 1.09], [5.69, 4.87, 1.9], [8.35, 8.19, 8.64], [7.12, 2.09, 1.62], [6.36, 7.8, 0.86], [4.66, 3.8, 4.65], [6.74, 2.41, 6.86], [6.34, 6.17, 6.29], [3.8, 10.31, 2.0], [9.73, 10.04, 2.84], [1.25, 3.84, 6.08], [2.74, 3.29, 1.45], [10.07, 3.46, 0.83], [9.43, 0.75, 9.0], [2.24, 1.94, 8.93], [1.15, 0.33, 5.83], [6.44, 10.38, 3.82], [7.64, 4.98, 9.6], [8.62, 10.31, 6.17], [3.24, 7.87, 7.51]]}}, "density": {"method": "The volume that VASP's r²SCAN+rVV10 gave after the learned potential's quench.", "known_error": "It was 4% from the measured density (root mean square) in 45 oxide glasses and dense films.", "g_per_cm3": 5.02}, "thermal_conductivity": {"method": "Calculated by the harmonic theory of Allen and Feldman, in r²SCAN+rVV10 without spin, by our plane-wave PAW DFT code. That relaxed the cell's atoms again at its volume, to 0.003 eV/Å, and found its force constants by perturbation theory, at 500 eV and Γ. They were interpolated to 4×4×4 wavevectors, with the long-ranged forces of the Born charges. A mode's diffusivity sums its couplings to the others by the heat flux, and we gave that sum's delta function a Gaussian's standard deviation of 1.2 meV, which is four spacings of the lower half of the modes. The modes have Bose–Einstein statistics, and the structure is frozen at every temperature. Anharmonicity, the long free paths of sound waves, any electrons' heat and a film's interfaces are left out.", "known_error": "It usually reads low, and it failed its check on films. For about 55 bulk oxide glasses at room temperature, it gave a median 0.8 of the measured value, and 0.65 to 1.1 for eight in ten. About a quarter of those were measured as diffusivities, which we multiplied by our own heat capacities. For 19 oxide and nitride films the median was 0.8 too, but that range was 0.5 to 1.6, and it predicted the changes between one laboratory's films no better than assuming none. In–Zn and In–Ga–Zn oxides read 0.45 to 0.75, and no oxide of Hf or Zr could be checked. Other temperatures are nearly unchecked, and the cold values can be much lower still, as Si₃N₄'s was at 100 K.", "at_300_k_w_per_m_k": 1.06, "along_x_y_and_z_at_300_k_w_per_m_k": [1.02, 1.06, 1.08], "by_temperature_w_per_m_k": {"100 K": 0.485, "150 K": 0.706, "200 K": 0.865, "250 K": 0.977, "300 K": 1.06, "400 K": 1.15, "500 K": 1.21, "600 K": 1.24}}, "dielectric_response": {"method": "Perturbation theory in r²SCAN+rVV10 by our DFT code, on a shifted 2×2×2 mesh, with the ions' part from the harmonic modes at Γ. One soft mode can dominate that part in a cell.", "known_error": "These weren't themselves checked against measurements. In 356 oxide cells both constants were a median 2% above those of a method in VASP, whose static constant erred by about 25% against measured oxides. That one was 1.6 to 1.8 times too high for five of nine films with much La or Zr, and only 0.4 to 0.6 of the four highest measured constants, those of Nb₂O₅, SrTa₂O₆, LaLuO₃ and a bismuth borate.", "electronic_dielectric_constant": 5.02, "static_dielectric_constant": 27.8, "mean_born_charges_e": {"O": -2.6, "Ti": 5.01, "Zr": 5.31}}, "run_times": ["r²SCAN+rVV10 relaxation, perturbation theory with a field and Allen–Feldman sums in our DFT code (99 atoms): 477 s on 16 vCPUs (AMD EPYC)."]}